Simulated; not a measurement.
{"formula": "BaYbAgS3", "space_group": "C2/m", "property": "relaxed structure and formation energy", "method": {"name": "r²SCAN", "program": "our DFT code", "known_error": "On compounds other than oxides and halides in our tests, it missed measured formation enthalpies by 0.06 eV per atom and volumes by 1.6% on average. Its competing phases and elements may have used any of our builds. Put on one zero, their energies agreed within 0.13 meV per atom in nine of ten, but about one magnetic run in fifty ended in another state."}, "notes": ["The values with spin–orbit coupling rest on a further run, with no atom moved and the spins started along c. All the others leave it out. In our tests on six compounds, our DFT code and VASP differed by 0.01 eV per atom on average in the coupling's effect on the formation energy.", "The hull is built from a list of measured and predicted phases of these elements, in the same method. Most of those were relaxed by a learned potential and then loosely by DFT, which in a few left the potential's cell as it was.", "In our tests the cohesive energies of 22 transition metals missed by 0.4 eV per atom on average, and a compound carries its elements' errors in proportion.", "The states at the Fermi level are averaged over about 0.1 eV.", "A label such as S1 counts that element's sites, in the structure's order.", "Our list of phases has no other structure of this formula, so none was compared.", "r²SCAN binds trivalent Yb too weakly, by about 0.6 eV for each Yb atom beyond its usual error, and divalent YbCl₂ by 0.4, in our tests against measurement. It also puts Yb's filled 4f levels too high, which narrows the gap of a compound of divalent Yb or closes it.", "r²SCAN can give a metal moments that are too large, or that the real one lacks, and can choose the wrong order."], "caution": "Some of these results are doubtful; see the notes after them.", "values": {"formation_energy_eV_per_atom": -1.746, "energy_above_hull_meV_per_atom": 0, "cohesive_energy_eV_per_atom": 4.38, "band_gap_eV": 0.0, "states_at_fermi_level_per_eV_per_atom": 0.75, "unenhanced_sommerfeld_coefficient_mJ_per_K2_per_mol_of_atoms": 1.77, "density_g_per_cm3": 5.85, "volume_Å3_per_atom": 24.34, "magnetic_order": "antiferromagnetic", "kind_of_order_is_decided_in_this_method": false, "net_moment_μB_per_formula_unit": 0.0, "formation_energy_with_spin_orbit_eV_per_atom": -1.759, "band_gap_with_spin_orbit_eV": 0.0, "states_at_fermi_level_with_spin_orbit_per_eV_per_atom": 0.82, "dimensions_of_bonding": 3, "is_polar": false, "nearest_neighbours_Å": {"Ag–S": 2.57, "Yb–S": 2.75, "Ba–S": 3.08}, "neighbours": {"Ag": "5 S at 2.57 to 2.98 Å [distorted AgS₅ trigonal bipyramid]", "Ba": "7 S at 3.08 to 3.24 Å", "Yb": "6 S (4 at 2.75 and 2 at 2.76 Å) [YbS₆ octahedron, angles 84 to 96°]", "S1": "2 Ag at 2.57 Å (180° apart) and 4 Ba at 3.08 Å", "S2": "4 Ag at 2.67 Å and 2 Yb at 2.76 Å", "S3": "2 Yb at 2.75 Å, 1 Ag at 2.75 Å and 3 Ba (1 at 3.21 and 2 at 3.24 Å)", "S4": "3 Yb (2 at 2.75 and 1 at 2.76 Å), 1 Ag at 2.98 Å and 2 Ba at 3.22 Å"}, "shortest_distances_of_other_pairs_Å": {"Ag–Ag": 3.46, "Ag–Yb": 3.75, "Ag–Ba": 3.95}, "lowest_mixture_of_other_formulas": [{"formula": "BaYb2S4", "space_group": "Pnma", "share_of_atoms": 0.467, "formation_energy_eV_per_atom": -2.204, "structure_is_from": "the Materials Project"}, {"formula": "Ba2YbAg5S6", "space_group": "C2/m", "share_of_atoms": 0.467, "formation_energy_eV_per_atom": -1.18, "structure_is_by_analogy": true}, {"formula": "BaS", "space_group": "Fm-3m", "share_of_atoms": 0.067, "formation_energy_eV_per_atom": -2.428, "structure_is_from": "the Materials Project"}], "energy_above_that_mixture_meV_per_atom": -5}, "structure": {"cell": {"a": 17.253, "b": 4.065, "c": 8.585, "beta": 104.03}, "sites": [["Ag", "4i", 0.007, 0, 0.7042], ["Ba", "4i", 0.3618, 0, 0.9319], ["Yb", "4i", 0.3352, 0, 0.4196], ["S", "2a", 0, 0, 0], ["S", "2d", 0, 0.5, 0.5], ["S", "4i", 0.1711, 0, 0.7981], ["S", "4i", 0.1708, 0, 0.3678]], "relaxed_in": "r²SCAN", "before_relaxation": {"source": "a guess, made by putting other elements into another crystal's structure, and relaxing or resizing it with learned potentials", "space_group": "C2/m", "cell": {"a": 17.412, "b": 4.031, "c": 8.526, "beta": 102.91}, "sites": [["Ag", "4i", 0.0144, 0, 0.7078], ["Ba", "4i", 0.3628, 0, 0.9274], ["Yb", "4i", 0.3355, 0, 0.4197], ["S", "2a", 0, 0, 0], ["S", "2d", 0, 0.5, 0.5], ["S", "4i", 0.1722, 0, 0.8001], ["S", "4i", 0.173, 0, 0.3696]]}}, "notes_on_the_results": {"notes": ["DFT reaches this structure both by itself and after a learned potential has taken the relaxation's first steps. No distortion of lower symmetry was looked for, except any that an order of spins or orbitals brings, so the crystal may be unstable against one.", "Through its 5 S, Ag shares edges with 1 Ag, 4 Ba and 4 Yb, and corners with 5 Ag (Ag–S–Ag 99 to 180°), 1 Ba and 1 Yb. Through its 7 S, Ba shares faces with 2 Ba, edges with 4 Ag, 3 Ba and 4 Yb, and corners with 1 Ag, 2 Ba and 4 Yb. Through its 6 S, Yb shares edges with 4 Ag, 4 Ba and 4 Yb, and corners with 1 Ag, 4 Ba and 1 Yb (Yb–S–Yb 180°).", "The formation energy is relative to fcc Ag, bcc Ba, fcc Yb and orthorhombic S₈.", "The magnetic order is undecided, since the lowest states are too close to rank with confidence.", "With an open 4f shell on Yb, the crystal may really have a gap: in our tests r²SCAN left none in NaYbS₂, to which HSE06 gave 2.2 eV."]}, "run_times": {"relaxation_and_ground_state": ["The learned potential PET-MAD, first guess at the structure, which DFT may not use (12 atoms): 10 s on 4 vCPUs (Intel Xeon).", "Our DFT code, r²SCAN single point, 3 runs (12 atoms): from 21 s (120 k-points, light settings) to 58 s (36 k-points, spin-polarised) on 4 vCPUs (Intel Xeon), summing to 2.0 min.", "Our DFT code, r²SCAN single point, 16 runs (spin-polarised): from 12 s (12 atoms, 120 k-points, light settings) to 2.0 min (24 atoms, 144 k-points) on 16 vCPUs (Intel Xeon), summing to 14 min.", "Our DFT code, r²SCAN relaxation, 2 runs (12 atoms, spin-polarised): 36 s (60 k-points, 5 steps) and 58 s (144 k-points, 8 steps) on 16 vCPUs (Intel Xeon).", "Our DFT code, r²SCAN single point with band energies (24 atoms, 144 k-points, bands at 131 k-points, spin-polarised): 2.5 min on 16 vCPUs (Intel Xeon).", "Our DFT code, r²SCAN single point with density of states (24 atoms, 48 k-points, 384-point k-mesh for the density of states, spin-polarised): 99 s on 16 vCPUs (Intel Xeon).", "Our DFT code, r²SCAN+SOC single point with density of states (24 atoms, 48 k-points, 384-point k-mesh for the density of states): 6.4 min on 16 vCPUs (Intel Xeon).", "Together these used 7.0 vCPU-hours."]}}